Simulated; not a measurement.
{"material": "amorphous In₃₈Ga₃₂Zn₃₀ oxide", "family": "amorphous oxide semiconductors", "design": {"base": "In", "second": "Ga", "second_percent": 32, "third": "Zn", "third_percent": 30, "fourth": null, "fourth_percent": 0}, "nominal_atomic_percent": {"Ga": 13.62, "In": 16.17, "O": 57.45, "Zn": 12.77}, "method": "One cell of this glass, which learned potentials quenched from the melt and DFT then relaxed. One cell's values scatter about the glass's. Springs kept the hot anions from pairing. So fast a quench leaves more disorder than a real glass has, and the composition may really crystallise or unmix. VASP then calculated the cells in r²SCAN+rVV10 at one k-point, without spin. A cell counts as relaxed if no force is over 0.15 eV/Å. A learned potential proposes how the ions follow a strain or a field, and directions in which it slides are pinned. That can leave one cell's modulus a fifth too high. The moduli are Voigt's averages, an upper bound. Neighbours are counted within 1.32 times the cation's usual distance to its three nearest anions, and their means are over the cations. The mean bond length averages each kind of bond's median. The formation energy is from the elements' crystals and molecules, whose runs had their own cutoff and k-meshes, with no correction. The electrons' responses are plain r²SCAN's. ε∞ is from our DFT code, by perturbation theory on a 3×3×3 mesh, with the cells as VASP had relaxed them. The ions' part of κ is VASP's, with Born charges from a finite field at one k-point. The spectrum is VASP's, of independent electrons on a 3×3×3 mesh, with the empty bands raised by HSE06's shift. Tauc's line is fitted where α is 30,000 to 200,000 per cm, and no gap is given where it ends well below the cells' lowest transitions. The index is at 633 nm, from our DFT code's ε∞, with that spectrum's dispersion.", "check_against_measurements": {"summary": "Against measurements on dense films and bulk glasses of oxides and oxynitrides, this method's mean error, and its root-mean-square error in a change, were: density 1% low and 5% (45 cases); Young's modulus 18% low and 21% (29 cases); index 1% high and 3% (34 cases); dielectric constant κ 3% low and 37% (76 cases); Tauc gap 13% low and 23% (31 cases, and 1 with no value). Over amorphous materials of all sorts, they were 1% high and 2% for 50 bond lengths, and 1% high and 13% for 53 coordination numbers. No formation energy or thermal conductivity was compared. Those cases had ε∞ from VASP's finite field at one k-point, so the index and κ with our DFT code's ε∞ haven't been compared with measurements.", "properties": {"density": {"bar": "met", "least_change_taken_as_resolved": "12%"}, "Young's modulus": {"bar": "missed, with an error in a change of 21% (23% among films), against a bar of 11% and 64% for predicting no change", "least_change_taken_as_resolved": "26%"}, "refractive index": {"bar": "missed, with an error in a change of 4.1% among films, against a bar of 3.5% and 19% for predicting no change", "least_change_taken_as_resolved": "7%"}, "dielectric constant κ": {"bar": "missed, with an error in a change of 37% (45% among films), against a bar of 15% and 90% for predicting no change", "least_change_taken_as_resolved": "57%"}, "mean bond length": {"bar": "missed, with an error in a change of 2.7% among films, against a bar of 2% and 22% for predicting no change", "least_change_taken_as_resolved": "4%"}, "mean coordination number": {"bar": "missed, with an error in a change of 13% (15% among films), against a bar of 10% and 69% for predicting no change", "least_change_taken_as_resolved": "17%"}}}, "atoms_in_the_cell": {"Ga": 13, "In": 17, "O": 58, "Zn": 13}, "density_g_per_cm3": 6.052, "youngs_modulus_gpa": 112.602, "mean_coordination": 4.86, "mean_bond_length_angstrom": 2.039, "formation_energy_ev_per_atom": -1.785, "static_dielectric_constant": 13.145, "refractive_index": 2.111, "bulk_modulus_gpa": 111.057, "shear_modulus_gpa": 42.299, "electronic_dielectric_constant": 4.201, "hse06_gap_between_levels_at_gamma_ev": 2.213, "failures": [], "structure_from_the_learned_potential": {"cubic_cell_side_angstrom": 10.86, "positions_angstrom": {"Ga": [[8.893, 7.813, 1.823], [5.538, 1.403, 2.359], [3.969, 2.444, 4.78], [5.803, 1.636, 10.236], [2.295, 8.698, 7.763], [8.746, 5.248, 6.516], [0.096, 10.119, 1.353], [3.483, 3.019, 8.127], [2.014, 0.656, 6.065], [6.204, 6.795, 10.778], [8.252, 2.288, 8.215], [3.877, 0.327, 8.421], [7.066, 4.117, 1.278]], "In": [[2.451, 2.052, 0.41], [10.582, 0.231, 8.944], [3.029, 5.451, 9.96], [0.318, 9.119, 4.602], [3.036, 10.277, 3.018], [4.165, 4.343, 2.437], [9.498, 8.18, 7.785], [0.502, 7.702, 10.227], [9.836, 2.233, 0.535], [2.632, 7.461, 1.775], [4.646, 9.018, 10.4], [8.061, 10.146, 10.562], [0.777, 2.312, 3.437], [5.92, 7.594, 7.122], [8.712, 0.157, 3.357], [6.02, 8.832, 2.728], [0.078, 3.858, 8.387]], "O": [[0.78, 1.767, 5.438], [4.552, 9.091, 4.138], [7.09, 8.157, 0.923], [8.094, 4.863, 4.868], [6.087, 5.273, 2.303], [0.154, 4.529, 3.416], [0.819, 2.917, 1.423], [2.525, 1.334, 7.684], [9.503, 1.994, 3.915], [6.738, 9.189, 6.017], [1.458, 8.921, 0.803], [9.517, 6.234, 1.223], [8.68, 3.547, 1.762], [10.569, 4.901, 6.68], [5.291, 0.14, 7.375], [7.988, 1.467, 6.603], [4.336, 6.842, 0.108], [1.032, 0.166, 2.846], [4.207, 9.022, 1.576], [4.103, 3.25, 6.396], [3.165, 9.695, 9.165], [0.475, 9.19, 8.57], [3.998, 1.765, 9.663], [2.701, 3.348, 3.769], [9.974, 6.638, 9.064], [3.494, 0.657, 4.883], [5.329, 2.768, 3.581], [1.94, 6.991, 8.552], [7.034, 5.172, 10.513], [9.377, 10.172, 5.169], [2.041, 8.437, 3.657], [1.516, 6.126, 0.487], [0.71, 0.738, 10.735], [10.465, 7.671, 5.962], [10.265, 1.966, 7.845], [8.598, 9.916, 8.457], [10.163, 3.997, 10.272], [3.906, 8.347, 6.783], [9.936, 9.053, 2.782], [6.192, 2.467, 0.962], [7.993, 6.945, 6.839], [3.533, 3.888, 0.546], [8.19, 4.215, 7.971], [3.798, 1.005, 1.797], [9.274, 0.356, 1.367], [6.095, 7.87, 9.221], [2.05, 3.806, 8.975], [5.356, 6.319, 5.49], [8.714, 1.291, 9.828], [6.656, 0.014, 2.845], [6.035, 10.681, 10.505], [9.674, 8.916, 0.208], [2.448, 5.982, 5.782], [3.256, 6.062, 3.157], [1.641, 9.751, 6.25], [7.643, 7.669, 3.476], [6.477, 2.496, 8.841], [4.497, 4.789, 8.444]], "Zn": [[8.315, 8.361, 5.192], [3.515, 7.479, 4.859], [0.909, 6.418, 6.846], [4.817, 9.983, 5.806], [9.14, 3.916, 3.644], [6.691, 5.907, 4.103], [0.192, 4.928, 1.451], [1.738, 5.121, 4.241], [9.015, 5.548, 10.297], [6.37, 4.411, 8.686], [4.109, 5.198, 6.446], [9.749, 1.402, 5.842], [7.247, 10.68, 7.136]]}}, "structure_relaxed_by_dft": {"cubic_cell_side_angstrom": 10.835, "positions_angstrom": {"Ga": [[8.87, 7.791, 1.81], [5.526, 1.404, 2.354], [3.978, 2.444, 4.775], [5.804, 1.635, 10.201], [2.294, 8.666, 7.756], [8.724, 5.23, 6.506], [0.103, 10.1, 1.344], [3.481, 3.004, 8.124], [2.011, 0.647, 6.048], [6.178, 6.775, 10.787], [8.215, 2.279, 8.19], [3.875, 0.318, 8.41], [7.059, 4.117, 1.271]], "In": [[2.443, 2.054, 0.4], [10.569, 0.216, 8.915], [3.012, 5.441, 9.934], [0.322, 9.091, 4.583], [3.03, 10.247, 3.008], [4.155, 4.339, 2.425], [9.462, 8.163, 7.773], [0.49, 7.664, 10.213], [9.81, 2.22, 0.54], [2.643, 7.437, 1.766], [4.629, 8.994, 10.383], [8.034, 10.125, 10.539], [0.783, 2.322, 3.435], [5.903, 7.578, 7.12], [8.697, 0.165, 3.364], [6.013, 8.808, 2.74], [0.072, 3.847, 8.368]], "O": [[0.793, 1.787, 5.434], [4.544, 9.073, 4.134], [7.079, 8.156, 0.926], [8.049, 4.84, 4.865], [6.071, 5.299, 2.272], [0.157, 4.539, 3.401], [0.822, 2.902, 1.42], [2.502, 1.314, 7.682], [9.496, 1.999, 3.897], [6.742, 9.153, 5.994], [1.469, 8.899, 0.792], [9.501, 6.224, 1.175], [8.674, 3.546, 1.763], [10.55, 4.851, 6.63], [5.296, 0.151, 7.357], [7.955, 1.491, 6.553], [4.305, 6.822, 0.133], [1.028, 0.164, 2.857], [4.212, 9.01, 1.581], [4.085, 3.251, 6.392], [3.138, 9.673, 9.167], [0.472, 9.147, 8.543], [3.985, 1.759, 9.656], [2.703, 3.348, 3.758], [9.98, 6.589, 9.004], [3.5, 0.65, 4.868], [5.341, 2.784, 3.575], [1.946, 6.949, 8.54], [7.014, 5.157, 10.479], [9.381, 10.164, 5.17], [2.034, 8.403, 3.642], [1.512, 6.105, 0.493], [0.693, 0.726, 10.714], [10.388, 7.643, 5.924], [10.237, 1.948, 7.834], [8.587, 9.909, 8.435], [10.153, 3.98, 10.258], [3.912, 8.344, 6.789], [9.923, 9.022, 2.772], [6.193, 2.465, 0.957], [7.955, 6.909, 6.872], [3.537, 3.882, 0.534], [8.194, 4.21, 7.988], [3.783, 1.008, 1.792], [9.241, 0.348, 1.371], [6.071, 7.844, 9.214], [2.038, 3.784, 8.972], [5.336, 6.309, 5.489], [8.649, 1.303, 9.819], [6.643, 0.012, 2.85], [6.012, 10.651, 10.473], [9.659, 8.894, 0.182], [2.426, 5.999, 5.776], [3.275, 6.057, 3.161], [1.629, 9.712, 6.229], [7.636, 7.639, 3.467], [6.42, 2.5, 8.776], [4.482, 4.805, 8.427]], "Zn": [[8.325, 8.309, 5.182], [3.514, 7.469, 4.85], [0.877, 6.394, 6.838], [4.824, 9.977, 5.785], [9.123, 3.926, 3.642], [6.649, 5.89, 4.097], [0.186, 4.907, 1.424], [1.74, 5.129, 4.229], [8.981, 5.519, 10.228], [6.351, 4.42, 8.658], [4.071, 5.202, 6.448], [9.74, 1.416, 5.828], [7.253, 10.659, 7.089]]}}, "run_times": ["r²SCAN response to a field in our DFT code, 4 runs (101 atoms): 26 to 27 s each on one H100."]}